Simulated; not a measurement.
{"formula": "Sc4In2O9", "space_group": "P-3c1", "property": "large polarons", "method": {"name": "r²SCAN, by Fröhlich's model and Feynman's solution of it, from the band masses, the Born charges and the vibrations at Γ", "program": "dft", "known_error": "In our tests on six simple semiconductors and halides, the electrons' coupling lay within 20% of the value that follows from measurements in five (listed by Devreese, arXiv:cond-mat/0004497) and was half of it in CuCl (whose measured phonon we took from memory), and holes, edges of d or f bands and compounds of Pb, Bi or Po weren't tested."}, "notes": ["Spin–orbit coupling is left out. Where an edge is made of the levels of In, other than s levels, it can change that carrier's mass severalfold, and the other values change with the mass.", "Masses are in electron masses, at the polar phonons' energy from each band edge, and α is the Fröhlich coupling. The model leaves out short-range forces, which can trap a carrier whatever its α.", "The remaining notes are on the crystal's structure and ground state.", "The gap in r²SCAN is typically 20 to 30% too narrow, by our tests."], "structure": {"cell": {"a": 5.382, "c": 14.412}, "sites": [["Sc", "4d", "1/3", "2/3", 0.022], ["Sc", "4d", "1/3", "2/3", 0.3116], ["In", "4c", 0, 0, 0.1426], ["O", "6f", 0.3069, 0, 0.25], ["O", "12g", 0.0339, 0.3764, 0.9177]], "relaxed_in": "r²SCAN", "starting_structure": "a calculated one from the Alexandria database"}, "values": {"electron_frohlich_coupling": 1.6, "electron_polaron_binding_meV": 132, "electron_polaron_mass_m_e": 0.73, "hole_frohlich_coupling": null, "hole_polaron_binding_meV": null, "hole_polaron_mass_m_e": null, "mean_longitudinal_polar_phonon_meV": 81}, "ground_state": {"method": "r²SCAN", "program": "dft", "energy_above_hull_meV_per_atom": 45, "magnetic_order": "none"}, "notes_on_the_results": {"notes": ["ε∞ is 4.33 and ε₀ is 16.3, and 1/ε∞ − 1/ε₀, as a mean over directions, is 0.170. The longitudinal polar modes that screen most lie at about 83 meV.", "Electrons, at Γ: the conductivity mass is 0.54, and α uses ⟨√m⟩² = 0.52. Summed over the polar modes, α is 1.60, and with a mean phonon of 81 meV the length √(ħ/2mω) is 9.5 Å. The polaron is bound by 132 meV, and its mass is 0.73.", "Holes, at Γ: the conductivity mass is 5.3, and α uses ⟨√m⟩² = 5.5, over 2 bands. Summed over the polar modes, α is 5.19, and with a mean phonon of 81 meV the length √(ħ/2mω) is 2.9 Å. The polaron is bound by 452 meV, and its mass is 23. The bands' mixing, which is left out, would make the polaron heavier. By direction and band, the masses run from about 1.4 to 14 or more, so one mass stands for them only roughly. The polaron's binding and mass are unsure, and α is rough, since the length is too short for a model that treats the crystal as a continuum. The conductivity mass and the polaron's mass are unsure, since they depend on how the band is interpolated and averaged between the calculated directions. Another valley at M, 0.06 eV further from the gap, is left out. None of these numbers for the holes counts as a value, since in some directions their band turns back short of the energy at which its mass is fitted, so that the fitted masses jump from one direction to the next.", "Each band within 0.12 eV of an edge is calculated out to 0.4 Å⁻¹ from it, and interpolated smoothly between the calculated directions. The conductivity mass is from the carriers' mean squared speed in those bands, by Boltzmann's weights. Their kT is set to two fifths of the phonons' energy, so that a parabolic band's current would be carried at that energy.", "For the coupling and the range of masses, a band is taken as a parabola in each direction, which understates α and the polaron's mass where it flattens further out. Where it doesn't reach the phonons' energy, the parabola is fitted where it comes nearest to that, and is rough. In the coupling, a split-off band counts by its Boltzmann factor at 300 K, or is left out if it's over 0.04 eV away and flat in some direction. A polaron's mass is the conductivity mass times the factor that Feynman's whole solution gives for the ellipsoid that best fits its band."]}, "run_times": {"this_property": ["r²SCAN DFPT Γ-point phonons, permittivity and Born charges with their ground state (30 atoms, 36 k-points, further k-points of its own for the field's response): 64 s on 16 vCPUs (AMD EPYC).", "r²SCAN single point with band energies (30 atoms, 36 k-points, bands at 56 k-points): 13 s on 16 vCPUs (AMD EPYC).", "r²SCAN single point with band energies, 3 runs (30 atoms, 36 k-points, bands at 7 k-points): 12 to 19 s each on 4 vCPUs (AMD EPYC), summing to 45 s.", "Together these used 24 vCPU-minutes."]}}